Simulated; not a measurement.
{"formula": "PbZr4S8", "space_group": "R-3m", "property": "band gap", "method": {"name": "HSE06, without phonons or spin–orbit coupling, but for the values that name the coupling", "program": "dft", "known_error": "In our tests HSE06 closed several narrow gaps, of up to 0.3 eV, and an optical one of 0.75 eV. A zero can also be false where the real crystal has a lower symmetry."}, "notes": ["The calculation keeps the crystal's symmetry, so it could miss a gap that needs orbitals or charges to order, or atoms to pair."], "values": {"band_gap_eV": 0.0, "band_gap_with_spin_orbit_eV": 0.0}, "structure": {"cell": {"a": 7.27, "c": 20.961}, "sites": [["Pb", "3a", 0, 0, 0], ["Zr", "3b", 0, 0, 0.5], ["Zr", "9d", 0.5, 0, 0.5], ["S", "6c", 0, 0, 0.237], ["S", "18h", 0.1656, 0.8344, 0.5725]], "relaxed_in": "r²SCAN+rVV10", "starting_structure": "a calculated one from the Alexandria database"}, "ground_state": {"method": "r²SCAN+rVV10", "program": "dft", "energy_above_hull_meV_per_atom": 39, "band_gap_eV": 0.0, "band_gap_with_spin_orbit_eV": 0.0, "magnetic_order": "none"}, "notes_on_the_results": {"notes": ["When HSE06 is made self-consistent with spin–orbit coupling, there is still no gap."]}, "run_times": {"this_property": ["HSE06 single point with band energies (13 atoms, 4×4×4 k-mesh, bands at 3 k-points): 62 s on 16 vCPUs (Intel Xeon).", "r²SCAN+SOC single point with band energies (13 atoms, 108 k-points, with a search for the band edges over many further k-points): 25 s on 16 vCPUs (Intel Xeon).", "HSE06+SOC single point with band energies (13 atoms, 4×4×4 k-mesh, bands at 2 k-points): 6.6 min on 32 vCPUs (Intel Xeon).", "r²SCAN single point, 2 runs (13 atoms): 8 s (50 k-points) and 23 s (320 k-points) on 4 vCPUs (Intel Xeon).", "r²SCAN single point with band energies (13 atoms, 196 k-points, bands at 90 k-points): 11 s on 16 vCPUs (Intel Xeon).", "Together these used 4.0 vCPU-hours."]}}